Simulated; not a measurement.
{"material": "Ag(001) on ZrSi₂(001) (C49 structure)", "family": "metal films on silicides and a germanide", "design": {"metal": "Ag(001)", "substrate": "ZrSi2(001)"}, "interface": "Ag(001) on ZrSi₂(001) (C49 structure)", "metal_structure": "fcc", "model": "A clean film on a clean face, at 0 K. It is strained to a common cell with at least six of its atoms to a layer, and never to a smaller one or a multiple of that, even where the two lattices match, so it usually meets the face at many different sites. The work of adhesion is the work to part them, or twice the metal's surface energy if that is less. The contact angle follows from it by the Young–Dupré equation.", "method": "r²SCAN+rVV10 with PAW at 450 eV, in the DFT code. The learned potential PET-MAD searched for the face's reconstruction and the film's placing, and DFT relaxed the lowest that it found, with the ceramic's lower half held and the film's outer layers rigid. There is no dipole correction. Each material's crystal and surface energy, and an insulator's band edges, were calculated once beforehand, and aren't among this design's timed runs.", "check_against_measurements": {"summary": "No measurement of wetting was found for these crystals, so the values are unchecked. On insulating oxides and halides, the same method's changes were 0.73 J/m² off, against 0.84 for predicting none.", "properties": {}}, "work_of_adhesion_J_per_m2": 2.06, "work_to_part_J_per_m2": 2.06, "work_to_part_before_sides_relax_J_per_m2": 2.24, "work_to_part_by_PET_MAD_J_per_m2": 1.79, "given_back_as_sides_relax_J_per_m2": {"film": 0.13, "ceramic": 0.05}, "contact_angle_degrees": 54, "metal_surface_energy_J_per_m2": 1.29, "ceramic_surface_energy_mean_of_both_faces_J_per_m2": 1.75, "first_layer_above_highest_ceramic_atom_angstrom": 1.87, "first_layer_to_nearest_ceramic_atom": {"Ag–Zr": {"least_angstrom": 2.84, "mean_angstrom": 3.16, "film_atoms": 13, "film_atoms_near_the_least": 8, "near_means_within_angstrom": 0.35}, "Ag–Si": {"least_angstrom": 2.49, "mean_angstrom": 2.63, "film_atoms": 13, "film_atoms_near_the_least": 13, "near_means_within_angstrom": 0.35}}, "in_the_top_angstrom_of_a_cell_of_the_bare_face": "2 Si and 1 Zr", "area_angstrom2": 109.1, "film_principal_strains": [0.0284, -0.0171], "angle_as_laid_between_film_shortest_in_plane_bond_and_face_shortest_repeat_degrees": 35.3, "k_mesh": [3, 2, 1], "crystals": ["ZrSi₂ is indexed in Cmcm, with a = 3.685 Å, b = 14.809 Å, c = 3.661 Å, as DFT relaxed it. It started from the Crystallography Open Database's entry 1532424, which PET-MAD relaxed first."], "structure_relaxed_by_PET_MAD": {"cell_angstrom": [[-8.52, -3.576, 0.0], [4.961, -10.727, 0.0], [0.0, 0.0, 28.616]], "elements": ["Zr", "Zr", "Zr", "Zr", "Si", "Si", "Si", "Si", "Si", "Si", "Si", "Si", "Zr", "Zr", "Zr", "Zr", "Si", "Si", "Si", "Si", "Si", "Si", "Si", "Si", "Zr", "Zr", "Zr", "Zr", "Si", "Si", "Si", "Si", "Si", "Si", "Si", "Si", "Zr", "Zr", "Zr", "Zr", "Si", "Si", "Si", "Si", "Si", "Si", "Si", "Si", "Zr", "Zr", "Zr", "Zr", "Si", "Si", "Si", "Si", "Si", "Si", "Si", "Si", "Zr", "Zr", "Zr", "Zr", "Si", "Si", "Si", "Si", "Si", "Si", "Si", "Si", "Ag", "Ag", "Ag", "Ag", "Ag", "Ag", "Ag", "Ag", "Ag", "Ag", "Ag", "Ag", "Ag", "Ag", "Ag", "Ag", "Ag", "Ag", "Ag", "Ag", "Ag", "Ag", "Ag", "Ag", "Ag", "Ag", "Ag", "Ag", "Ag", "Ag", "Ag", "Ag", "Ag", "Ag", "Ag", "Ag", "Ag", "Ag", "Ag", "Ag", "Ag", "Ag", "Ag", "Ag", "Ag", "Ag", "Ag", "Ag", "Ag", "Ag", "Ag", "Ag"], "positions_angstrom": [[-4.159, -10.356, 5.695], [-3.269, -6.781, 5.695], [-2.379, -3.205, 5.695], [3.472, -10.356, 5.695], [-0.818, -5.492, 5.5], [0.072, -1.917, 5.5], [-2.597, -12.644, 5.5], [-1.707, -9.068, 5.5], [-5.762, -8.059, 5.736], [-4.872, -4.483, 5.736], [0.978, -11.634, 5.736], [1.868, -8.059, 5.736], [0.578, -3.941, 7.399], [-7.052, -3.941, 7.399], [-1.202, -11.092, 7.399], [-0.312, -7.516, 7.399], [-2.962, -8.755, 7.464], [-2.073, -5.18, 7.464], [-1.183, -1.604, 7.464], [-3.852, -12.33, 7.464], [2.254, -6.256, 7.385], [-5.376, -6.256, 7.385], [-4.486, -2.681, 7.385], [1.364, -9.832, 7.385], [-4.187, -10.349, 9.293], [-3.298, -6.773, 9.293], [-2.408, -3.198, 9.293], [3.443, -10.349, 9.293], [-0.587, -5.549, 9.293], [0.302, -1.974, 9.293], [-2.366, -12.7, 9.293], [-1.477, -9.125, 9.293], [-5.813, -8.046, 9.293], [-4.923, -4.47, 9.293], [0.928, -11.622, 9.293], [1.818, -8.046, 9.293], [0.625, -3.953, 11.106], [-6.994, -3.954, 11.096], [-1.144, -11.1, 11.109], [-0.27, -7.53, 11.117], [-3.005, -8.748, 11.144], [-2.128, -5.17, 11.144], [-1.239, -1.588, 11.135], [-3.891, -12.315, 11.134], [2.26, -6.267, 11.098], [-5.354, -6.261, 11.108], [-4.46, -2.681, 11.113], [1.376, -9.838, 11.105], [-4.179, -10.351, 13.014], [-3.281, -6.796, 13.038], [-2.393, -3.197, 13.038], [3.451, -10.328, 13.009], [-0.626, -5.532, 12.95], [0.29, -1.958, 12.916], [-2.342, -12.714, 12.913], [-1.514, -9.132, 12.97], [-5.837, -8.052, 12.995], [-4.916, -4.474, 12.986], [0.936, -11.617, 13.002], [1.794, -8.038, 13.002], [0.553, -3.899, 14.694], [-7.016, -3.976, 14.688], [-1.152, -11.161, 14.713], [-0.325, -7.5, 14.712], [-2.772, -8.923, 15.014], [-1.932, -5.234, 14.98], [-1.021, -1.555, 14.873], [-3.638, -12.372, 14.841], [2.14, -6.237, 14.696], [-5.444, -6.264, 14.679], [-4.51, -2.691, 14.815], [1.283, -9.788, 14.796], [-8.024, -19.147, 16.728], [-5.784, -17.42, 16.568], [-3.438, -15.645, 17.112], [-9.745, -16.952, 17.08], [-6.314, -21.381, 16.788], [-3.863, -19.71, 17.036], [-1.466, -17.628, 17.046], [-4.407, -23.631, 17.029], [-1.926, -21.92, 16.922], [-8.401, -23.458, 16.705], [-7.518, -15.148, 16.886], [-0.25, -24.258, 16.499], [-6.665, -25.619, 17.044], [-9.913, -19.129, 19.028], [-7.666, -17.227, 18.988], [-5.513, -15.375, 18.974], [-3.319, -13.453, 18.988], [-8.102, -21.35, 19.038], [-5.972, -19.444, 18.949], [-3.708, -17.631, 19.01], [-6.43, -23.55, 19.001], [-4.12, -21.666, 19.02], [-1.816, -19.742, 18.977], [-4.556, -25.714, 19.052], [-2.257, -23.864, 18.977], [-0.079, -21.952, 19.036], [-7.937, -19.32, 21.078], [-5.697, -17.394, 21.078], [-3.457, -15.469, 21.078], [-9.737, -17.119, 21.078], [-6.137, -21.52, 21.078], [-3.897, -19.595, 21.078], [-1.657, -17.669, 21.078], [-4.337, -23.72, 21.078], [-2.097, -21.795, 21.078], [-8.377, -23.445, 21.078], [-7.498, -15.194, 21.078], [-0.296, -23.995, 21.078], [-6.576, -25.646, 21.078], [-9.957, -19.182, 23.116], [-7.717, -17.257, 23.116], [-5.478, -15.332, 23.116], [-3.238, -13.406, 23.116], [-8.157, -21.382, 23.116], [-5.917, -19.457, 23.116], [-3.677, -17.532, 23.116], [-6.357, -23.583, 23.116], [-4.117, -21.657, 23.116], [-1.877, -19.732, 23.116], [-4.556, -25.783, 23.116], [-2.317, -23.858, 23.116], [-0.077, -21.932, 23.116]]}, "structure_relaxed_by_DFT": {"cell_angstrom": [[-8.52, -3.576, 0.0], [4.961, -10.727, 0.0], [0.0, 0.0, 28.616]], "elements": ["Zr", "Zr", "Zr", "Zr", "Si", "Si", "Si", "Si", "Si", "Si", "Si", "Si", "Zr", "Zr", "Zr", "Zr", "Si", "Si", "Si", "Si", "Si", "Si", "Si", "Si", "Zr", "Zr", "Zr", "Zr", "Si", "Si", "Si", "Si", "Si", "Si", "Si", "Si", "Zr", "Zr", "Zr", "Zr", "Si", "Si", "Si", "Si", "Si", "Si", "Si", "Si", "Zr", "Zr", "Zr", "Zr", "Si", "Si", "Si", "Si", "Si", "Si", "Si", "Si", "Zr", "Zr", "Zr", "Zr", "Si", "Si", "Si", "Si", "Si", "Si", "Si", "Si", "Ag", "Ag", "Ag", "Ag", "Ag", "Ag", "Ag", "Ag", "Ag", "Ag", "Ag", "Ag", "Ag", "Ag", "Ag", "Ag", "Ag", "Ag", "Ag", "Ag", "Ag", "Ag", "Ag", "Ag", "Ag", "Ag", "Ag", "Ag", "Ag", "Ag", "Ag", "Ag", "Ag", "Ag", "Ag", "Ag", "Ag", "Ag", "Ag", "Ag", "Ag", "Ag", "Ag", "Ag", "Ag", "Ag", "Ag", "Ag", "Ag", "Ag", "Ag", "Ag"], "positions_angstrom": [[-4.159, -10.356, 5.695], [-3.269, -6.781, 5.695], [-2.379, -3.205, 5.695], [3.472, -10.356, 5.695], [-0.818, -5.492, 5.5], [0.072, -1.917, 5.5], [-2.597, -12.644, 5.5], [-1.707, -9.068, 5.5], [-5.762, -8.059, 5.736], [-4.872, -4.483, 5.736], [0.978, -11.634, 5.736], [1.868, -8.059, 5.736], [0.578, -3.941, 7.399], [-7.052, -3.941, 7.399], [-1.202, -11.092, 7.399], [-0.312, -7.516, 7.399], [-2.962, -8.755, 7.464], [-2.073, -5.18, 7.464], [-1.183, -1.604, 7.464], [-3.852, -12.33, 7.464], [2.254, -6.256, 7.385], [-5.376, -6.256, 7.385], [-4.486, -2.681, 7.385], [1.364, -9.832, 7.385], [-4.187, -10.349, 9.293], [-3.298, -6.773, 9.293], [-2.408, -3.198, 9.293], [3.443, -10.349, 9.293], [-0.587, -5.549, 9.293], [0.302, -1.974, 9.293], [-2.366, -12.7, 9.293], [-1.477, -9.125, 9.293], [-5.813, -8.046, 9.293], [-4.923, -4.47, 9.293], [0.928, -11.622, 9.293], [1.818, -8.046, 9.293], [0.619, -3.952, 11.109], [-7.0, -3.956, 11.106], [-1.152, -11.105, 11.118], [-0.271, -7.527, 11.114], [-2.983, -8.743, 11.134], [-2.11, -5.17, 11.14], [-1.224, -1.593, 11.127], [-3.876, -12.319, 11.12], [2.255, -6.266, 11.094], [-5.36, -6.263, 11.112], [-4.468, -2.681, 11.118], [1.369, -9.837, 11.103], [-4.153, -10.345, 12.998], [-3.256, -6.796, 13.045], [-2.373, -3.203, 13.045], [3.476, -10.334, 13.001], [-0.626, -5.532, 12.935], [0.264, -1.954, 12.913], [-2.394, -12.709, 12.91], [-1.516, -9.123, 12.948], [-5.808, -8.047, 12.99], [-4.902, -4.472, 13.002], [0.953, -11.624, 13.003], [1.826, -8.046, 12.987], [0.571, -3.908, 14.65], [-7.031, -3.964, 14.66], [-1.158, -11.146, 14.657], [-0.298, -7.509, 14.662], [-2.758, -8.909, 14.976], [-1.913, -5.236, 14.94], [-1.046, -1.56, 14.856], [-3.682, -12.337, 14.834], [2.155, -6.238, 14.654], [-5.45, -6.248, 14.658], [-4.532, -2.681, 14.778], [1.288, -9.797, 14.753], [-8.088, -19.199, 16.744], [-5.859, -17.436, 16.478], [-3.444, -15.683, 17.054], [-9.736, -16.969, 17.042], [-6.313, -21.374, 16.726], [-3.874, -19.702, 16.986], [-1.512, -17.69, 17.026], [-4.434, -23.626, 16.967], [-1.961, -21.91, 16.903], [-8.386, -23.494, 16.673], [-7.553, -15.135, 16.843], [-0.273, -24.248, 16.486], [-6.638, -25.662, 17.046], [-9.925, -19.144, 18.964], [-7.671, -17.235, 18.917], [-5.532, -15.379, 18.877], [-3.338, -13.489, 18.91], [-8.103, -21.361, 18.957], [-5.986, -19.442, 18.861], [-3.728, -17.64, 18.941], [-6.436, -23.559, 18.928], [-4.138, -21.667, 18.938], [-1.826, -19.757, 18.925], [-4.547, -25.71, 18.979], [-2.282, -23.864, 18.911], [-0.088, -21.969, 18.965], [-7.942, -19.323, 20.98], [-5.702, -17.398, 20.98], [-3.463, -15.472, 20.98], [-9.743, -17.123, 20.98], [-6.142, -21.523, 20.98], [-3.902, -19.598, 20.98], [-1.662, -17.673, 20.98], [-4.342, -23.724, 20.98], [-2.102, -21.798, 20.98], [-8.382, -23.448, 20.98], [-7.503, -15.197, 20.98], [-0.302, -23.999, 20.98], [-6.582, -25.649, 20.98], [-9.962, -19.185, 23.017], [-7.723, -17.26, 23.017], [-5.483, -15.335, 23.017], [-3.243, -13.41, 23.017], [-8.162, -21.386, 23.017], [-5.922, -19.46, 23.017], [-3.683, -17.535, 23.017], [-6.362, -23.586, 23.017], [-4.122, -21.661, 23.017], [-1.882, -19.735, 23.017], [-4.562, -25.786, 23.017], [-2.322, -23.861, 23.017], [-0.082, -21.936, 23.017]]}, "run_times": ["search of a film's placings with PET-MAD (124 atoms): 102 s on 16 vCPUs (AMD EPYC).", "r²SCAN+rVV10 relaxation of a slab, 5 runs (52 to 124 atoms): 38 to 433 s each on 16 vCPUs (AMD EPYC, Intel Xeon)."]}